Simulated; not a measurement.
{"molecule": "CH3CHF2", "what": "The cross section and rate for the ionisation of 1,1-difluoroethane by electrons, with its polarisability, in the gas", "formula": "C2H4F2", "smiles": "CC(F)F", "about": "Each species is calculated as one molecule in vacuum, in its lowest form found. Molecules are chosen to fill series, and some have never been made.", "series": ["The ions of fluoroethanes, in the gas"], "method": {"structure": "The lowest form found of the neutral, a singlet, from starts that the learned potential OrbMol-v2 proposed. It was relaxed in ωB97X-D3(BJ), in PySCF.", "cross_section": "The binary-encounter-Bethe (BEB) model of Kim and Rudd (Phys. Rev. A 50, 3954), a formula with no fitted constant, on the binding and kinetic energies of Hartree–Fock orbitals from PySCF 2.15.1. Those are in def2-TZVP. The level with the largest share (97%) of the orbital that ωB97X-D3(BJ)'s ion lacks is moved to ωB97M-V's vertical ionisation energy, as is any that lies above that, and the others keep Hartree–Fock's energies, which are often too deep. The rates depend strongly on those levels, so they're rougher than the peak. It's the total over all the ions that a collision gives, but leaves out excitation followed by autoionisation. Orbitals of like energies are listed together.", "on_G₀W₀'s_levels": "The same sum, on ωB97X-D3(BJ)'s orbitals in that basis, with their binding energies from PySCF's G₀W₀ (density-fitted, by analytic continuation), and with no level moved. Each estimates a band of the photoelectron spectrum, without spin–orbit coupling, though beyond about 20 eV a real band often breaks up into satellites. Levels that DFT puts deeper than 40 eV only keep DFT's energies, and are marked so. A level's make-up is Löwdin's, in the free atoms' orbitals.", "dipole_and_polarisability": "ωB97M-V without its VV10 term, in PySCF, with all electrons in x2c-TZVPPall and diffuse functions. The polarisability is the electronic part alone, from the dipole in small static fields."}, "checks_against_measurements": ["On 13 measured peak cross sections of main-group molecules (etchants, CO2 and halides of Si, Ga, Ge and Sn), BEB on Hartree–Fock's levels is off by a mean of 1.54 Å² (20.6%), and it misses the limits that were set beforehand (20% in values, 50% in their differences, and 85% of those with the right sign). Its mean signed error is -9.8%, and its largest is 3.71 Å². Its differences between related molecules are 38% off, and 10 of the 11 that are clearly not zero have the right sign. On those 13, BEB on G₀W₀'s levels is off by 22.7%, and misses the limits too. On 7 more (alcohols, oxides of nitrogen and C2H2), which are too few to judge, the two are off by 12.5% and 20.6%, or 16.1% and 19.5% with a rough value for SiMe4.", "The rates, and the cross sections away from the peak, aren't checked.", "On 240 measured photoelectron bands up to 20 eV, of 50 small closed-shell molecules with no metal (matched in order), G₀W₀ is off by a mean of 0.24 eV (1.6%) and at most 1.0 eV, which passes the limit of 3% that was set beforehand. On 58 measured first bands of closed shells, many with heavy atoms, G₀W₀ is off by a mean of 0.15 eV (1.3%) and at most 0.5 eV, which passes the limit of 3% that was set beforehand. Radicals' aren't checked.", "On 16 measured polarisabilities (of hydrides, halides, three metallocenes and OsO4), ωB97M-V is off by a mean of 0.31 Å³ (3.6%), which passes the limit of 6% that was set beforehand, as do its trends. Its mean signed error is -2.2%, and its largest is 0.93 Å³. Its differences between related molecules are 11% off, and 23 of the 23 that are clearly not zero have the right sign."], "vertical_ionisation_energy_eV": {"ωB97M-V": 12.48, "PBE0-D3(BJ)": 12.32, "r²SCAN-D4": 12.01, "B2GP-PLYP-D3(BJ)": 12.61, "CCSD(T)": 12.83}, "Hartree–Fock_orbitals_[binding_eV,kinetic_eV,electrons]": [[14.1, 54.9, 2, "moved to the ionisation energy"], [15.4, 37.4, 4], [16.8, 63.5, 2], [17.0, 89.3, 2], [18.0, 84.6, 2], [19.7, 65.4, 2], [20.4, 74.2, 2], [21.0, 58.1, 2], [24.2, 56.1, 2], [28.6, 46.0, 2], [43.2, 105.5, 2], [44.9, 95.3, 2], [308.1, 436.1, 4], [715.6, 1013.4, 4]], "BEB_cross_section_Å²": {"15 eV": 0.143, "20 eV": 0.978, "30 eV": 3.04, "50 eV": 5.29, "70 eV": 6.15, "100 eV": 6.45, "200 eV": 5.69, "500 eV": 3.63, "1000 eV": 2.28}, "its_peak": {"eV": 101, "Å²": 6.45}, "BEB_rate_coefficient_for_Maxwellian_electrons_m³_per_s": {"kT = 2 eV": {"value": 2.6e-17, "with_the_methods'_highest_and_lowest_ionisation_energies": [2.3e-17, 3.2e-17]}, "kT = 3 eV": {"value": 3.7e-16, "with_the_methods'_highest_and_lowest_ionisation_energies": [3.4e-16, 4.1e-16]}, "kT = 5 eV": {"value": 3.8e-15, "with_the_methods'_highest_and_lowest_ionisation_energies": [3.7e-15, 4e-15]}, "kT = 10 eV": {"value": 2.9e-14, "with_the_methods'_highest_and_lowest_ionisation_energies": [2.8e-14, 3e-14]}}, "on_G₀W₀'s_levels": {"G₀W₀_levels_[binding_eV,kinetic_eV,electrons,make-up]": [[12.9, 65.7, 2, "49% F 2p, 30% C 2p"], [14.5, 54.1, 2, "38% F 2p, 32% C 2p"], [14.5, 74.6, 2, "70% F 2p"], [15.1, 75.9, 2, "76% F 2p"], [15.3, 55.4, 2, "46% F 2p, 34% C 2p"], [15.8, 63.4, 2, "60% F 2p, 25% C 2p"], [17.7, 57.4, 2, "49% F 2p, 36% C 2p"], [18.8, 74.7, 2, "71% F 2p"], [19.1, 52.6, 2, "45% F 2p, 37% C 2p"], [22.0, 57.9, 2, "31% F 2p, 25% C 2s"], [25.4, 46.8, 2, "50% C 2s, 21% H 1s"], [37.4, 106.1, 2, "84% F 2s"], [38.9, 93.9, 2, "73% F 2s"], [281.9, 435.6, 4, "99% C 1s", "DFT's"], [673.9, 1012.8, 4, "100% F 1s", "DFT's"]], "BEB_cross_section_Å²": {"15 eV": 0.128, "20 eV": 1.23, "30 eV": 3.54, "50 eV": 5.97, "70 eV": 6.88, "100 eV": 7.18, "200 eV": 6.3, "500 eV": 4.0, "1000 eV": 2.51}, "its_peak": {"eV": 100, "Å²": 7.18}, "BEB_rate_coefficient_for_Maxwellian_electrons_m³_per_s": {"kT = 2 eV": 2.9e-17, "kT = 3 eV": 4.3e-16, "kT = 5 eV": 4.5e-15, "kT = 10 eV": 3.3e-14}, "agreement": "Its first level, at 12.94 eV, is 4% above ωB97M-V's vertical ionisation energy. Its peak is 11% above that on Hartree–Fock's levels, and its rate at kT = 3 eV is 17% above theirs."}, "in_ωB97M-V": {"dipole_moment_D": 2.29, "mean_polarisability_Å³": 4.42}, "atoms_in_ωB97X-D3(BJ)_Å": "C 0.000 0.000 0.000; C -1.482 -0.216 -0.136; F -2.106 0.021 1.059; F -2.007 0.666 -1.040; H 0.187 1.026 0.320; H 0.406 -0.691 0.740; H 0.487 -0.176 -0.961; H -1.764 -1.223 -0.459", "run_times": ["ωB97X-D3(BJ) relaxations of a neutral species, with its vibrations, and its single points in four functionals and with spin–orbit coupling, and its ions at that structure, its Hartree–Fock orbitals and its dipole in small fields, in PySCF (8 atoms): 146 s on 4 vCPUs (AMD EPYC).", "ωB97X-D3(BJ) single points of a neutral and its cation, with the neutral's Hartree–Fock orbitals and G0W0 levels, in PySCF (8 atoms): 15 s on 4 vCPUs (AMD EPYC)."]}